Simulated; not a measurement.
{"formula": "MnPd9Sn2", "space_group": "P4/mmm", "property": "electric field gradients and quadrupole couplings", "method": {"name": "r²SCAN", "program": "dft", "known_error": "In our tests on 74 crystals, none a known magnet or with a U, 83 quadrupole couplings lay typically 10% from the measured ones, but small ones can be far off, and in four salts with nearly degenerate d orbitals Fe's Mössbauer splittings were mostly 1.6 to 3 times too large."}, "notes": ["Spin–orbit coupling is left out, which can move the gradients at and beside Sn. In our tests it moved some heavy elements' by next to nothing, and Bi's in Bi₂Se₃ by over half.", "The gradients are those of the magnetic state, whose order, uneven filling of the orbitals or slight distortion can give a site a gradient or an asymmetry that the structure's symmetry forbids.", "The remaining notes are on the crystal's structure and ground state.", "r²SCAN can give a metal moments that are too large, or that the real one lacks, and can choose the wrong order."], "caution": "Some of these results are doubtful; see the notes after them.", "structure": {"cell": {"a": 3.983, "c": 11.834}, "sites": [["Mn", "1a", 0, 0, 0], ["Pd", "1c", 0.5, 0.5, 0], ["Pd", "2e", 0, 0.5, 0.5], ["Pd", "2h", 0.5, 0.5, 0.3316], ["Pd", "4i", 0, 0.5, 0.162], ["Sn", "2g", 0, 0, 0.3291]], "relaxed_in": "r²SCAN", "starting_structure": "a calculated one from the Alexandria database"}, "values": {"sites": null}, "ground_state": {"method": "r²SCAN", "program": "dft", "energy_above_hull_meV_per_atom": 14, "magnetic_order": "ferromagnetic"}, "notes_on_the_results": {"notes": ["The gradients are for atoms at rest. Vzz is the tensor's principal value of largest size, in 10²¹ V/m², and η its asymmetry. C_Q is the size of eQVzz/h, for ⁵⁵Mn, which has spin 5/2 and Q = +330 mb (Stone, IAEA, INDC(NDS)-0833, 2021). A site's number counts its element's sites in the structure's order. None is given as a value, since a gradient at Mn didn't settle.", "The gradient at Mn didn't settle, since its Vzz of about +0.04 changes by 0.05 on a coarser mesh of k-points.", "Vzz at other sites: Pd1 −2.88, Pd2 −8.38, Pd3 −6.94, Pd4 −5.28, Sn −0.71. Vzz at Sn is unsure, since it changes much with the k-points.", "At another element's site that isn't called unsure, a coarser mesh of k-points may change the gradient by up to a quarter, or by 0.04 × 10²¹ V/m² where it is small."]}, "run_times": {"this_property": ["r²SCAN single point with electric field gradients, 2 runs (12 atoms, spin-polarised): 31 s (486 k-points) and 49 s (1,014 k-points) on 16 vCPUs (AMD EPYC)."]}}